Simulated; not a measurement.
{"material": "Ta₂B on 4H-SiC(0001)", "family": "contacts to silicon carbide", "design": {"semiconductor": "4H-SiC", "face": "(0001)", "contact": "Ta2B"}, "name": "Ta₂B on 4H-SiC(0001)", "semiconductor": "4H-SiC", "semiconductor_face": "(0001)", "contact": "Ta2B", "contact_structure": "relaxed from COD 1511330", "contact_space_group": "I4/mcm", "spin": "none, so any magnetic order is left out", "terminating_element": null, "segregated_element": null, "method": "Periodic cells of alternating semiconductor and contact, each with two interfaces and its own orientation of the contact, which takes the strain. The learned potential PET-MAD chose each cell's endings and arrangement. Our DFT code then relaxed all but the semiconductor's middle in r²SCAN (PAW, 480 eV). A barrier joins r²SCAN's Fermi level to the bulk's HSE06 band edges through the electrostatic potential in that middle, with spin–orbit coupling in the valence edge. It is the named face's, and the interface energy is the mean of that face's and the opposite one's. The interface energy is against the bulk semiconductor and the strained contact, whose strain energy is the learned potential's, at the chemical potentials given, which are in the middle of any range that is left free, and against the pure element for any added atoms. That with no reservoir has each cell at the potentials that favour it least, of those that the two crystals allow. A relaxation has settled once its forces are under 0.12 eV/Å and the next step promises under 0.03 eV, or once they are under 0.35 eV/Å and two steps have gained under 0.03 eV.", "check_against_measurements": {"summary": "This method failed its comparison with measurements on such contacts. Against 8 published barriers of cleanly laid or reacted contacts on bare 6H-SiC, it was 0.39 eV off (root mean square), and 0.18 eV too high on average. Seven more, on oxygen-covered 3C-SiC, were 0.71 eV too low. Over all 15, the difference between two contacts was 0.51 eV off, which is worse than the 0.41 eV of predicting none, and had the right sign in only 12 of 23 pairs that differ by 0.2 eV or more. Most compounds, and interface energies, are unchecked. The calculated gaps are 0.11 to 0.14 eV under the measured ones in Hara's thesis (Kyoto University). So these values are this method's, and aren't known to be a real contact's.", "properties": {}}, "notes": ["with one cell, the barrier is that of the arrangement found, and another search could give a different one", "on this polar face the barrier is rough, as the potential's slope in the semiconductor's middle is followed in a straight line to the face", "every interface is clean and at 0 K; the search lets the outer 3 to 4 Å of each crystal mix, which for a reactive metal can take up most or all of the contact, as that may be only 11 Å thick", "the search is short and can miss the lowest arrangement, and the barriers have no image lowering or band bending", "the k-mesh is shifted to leave out the zone's centre, so states at a band's very edge aren't sampled; a negative barrier means that the Fermi level lies in the band, and its size is rough", "VASP supplied the band edges' small steps from the k-mesh to the true extrema, and the spin–orbit shift", "the search could add or remove outer atoms, so the element that meets the contact needn't be the one that usually ends this face"], "electron_barrier_eV": 1.1, "hole_barrier_eV": 2.04, "hse06_band_gap_eV": 3.14, "interface_energy_J_per_m2": 2.53, "interface_energy_with_no_reservoir_J_per_m2": 3.17, "values_are": "means over the cells", "cells_without_a_result": 0, "barrier_standard_error_eV": 0.27, "barrier_standard_error_is": "from the 0.27 eV by which such a contact's cells usually scatter", "chemical_potentials_against_the_elements_eV": {"Si": -0.36, "C": -0.36, "Ta": -0.44, "B": -0.88}, "cells": [{"contact_face": "(110)", "contact_strains_percent": [-0.5, -3.4], "area_angstrom2": 57.4, "formula": "C63B18Si71Ta40", "electron_barrier_eV": 1.1, "hole_barrier_eV": 2.04, "interface_energy_J_per_m2": 2.53, "rough_electron_barrier_at_the_opposite_face_eV": 1.43, "k_mesh": [4, 4, 1], "largest_force_eV_per_angstrom": 0.107, "relaxation_settled": true, "thickest_mixed_layer_angstrom": 0.6, "contact_atoms": 58, "contact_atoms_over_3.6_angstrom_from_the_semiconductors": 39, "structure_from_the_learned_potential": {"lattice_angstrom": [[-1.538, 7.991, 0.0], [-6.152, -5.327, 0.0], [0.649, 2.654, 38.867]], "species": ["Ta", "Ta", "Ta", "B", "B", "B", "B", "B", "B", "Ta", "Ta", "Ta", "Si", "Ta", "Ta", "Ta", "Ta", "Ta", "Si", "Si", "Si", "Si", "Si", "Si", "Si", "C", "C", "C", "C", "C", "C", "C", "Si", "Si", "Si", "Si", "Si", "Si", "Si", "C", "C", "C", "C", "C", "C", "C", "Si", "Si", "Si", "Si", "Si", "Si", "Si", "C", "C", "C", "C", "C", "C", "C", "Si", "Si", "Si", "Si", "Si", "Si", "Si", "C", "C", "C", "C", "C", "C", "C", "Si", "Si", "Si", "Si", "Si", "Si", "Si", "C", "C", "C", "C", "C", "C", "C", "Si", "Si", "Si", "Si", "Si", "Si", "Si", "C", "C", "C", "C", "C", "C", "C", "Si", "Si", "Si", "Si", "Si", "Si", "Si", "C", "C", "C", "C", "C", "C", "C", "Si", "Si", "Si", "Si", "Si", "Si", "Si", "C", "C", "C", "C", "C", "C", "C", "Si", "Si", "Si", "Si", "Si", "Si", "Si", "C", "C", "C", "C", "C", "C", "C", "Si", "Si", "Si", "Si", "Si", "Si", "Si", "Ta", "Ta", "Ta", "Ta", "Ta", "Ta", "Ta", "Ta", "B", "B", "B", "B", "B", "B", "Ta", "Ta", "Ta", "Ta", "Ta", "Ta", "Ta", "Ta", "Ta", "Ta", "Ta", "Ta", "B", "B", "B", "B", "B", "B", "Ta", "Ta", "Ta", "Ta", "Ta", "Ta", "Ta", "Ta", "Ta"], "cartesian_positions_angstrom": [[-4.282, -1.826, -16.894], [-7.392, 1.729, -16.82], [-2.79, 2.597, -16.811], [-6.757, -2.056, -16.244], [-4.89, -4.2, -16.199], [-1.85, 4.739, -16.185], [-3.373, 0.242, -16.124], [-2.101, -1.204, -16.124], [-5.175, 2.342, -16.123], [-4.2, 4.458, -15.383], [-5.764, -0.013, -15.354], [-1.162, 0.917, -15.335], [-5.421, -2.728, -14.68], [-2.202, 6.299, -14.206], [-3.711, 1.661, -14.16], [-1.684, 3.635, -14.142], [-3.423, -1.148, -14.128], [-6.254, 2.757, -14.04], [-6.185, 0.249, -12.64], [-4.335, -2.993, -12.345], [-3.4, 5.216, -12.265], [-4.435, 3.021, -12.157], [-0.279, 0.161, -12.15], [-1.587, 2.211, -12.147], [-2.719, 0.146, -12.136], [-6.142, 0.022, -10.611], [-4.624, -2.706, -10.44], [-3.106, 5.351, -10.382], [-4.588, 2.686, -10.32], [-3.064, -0.0, -10.316], [-1.557, 2.638, -10.324], [-1.538, 7.977, -10.316], [-4.632, -0.901, -9.874], [-1.537, 4.454, -9.866], [-6.138, 1.766, -9.816], [-6.149, -3.561, -9.735], [-1.532, -0.897, -9.706], [-4.619, 4.454, -9.708], [-3.08, 1.773, -9.69], [-4.631, -0.892, -7.941], [-1.528, 4.45, -7.936], [-6.146, 1.757, -7.906], [-6.145, -3.555, -7.86], [-4.619, 4.446, -7.846], [-1.541, -0.893, -7.84], [-3.076, 1.775, -7.831], [-6.154, -1.771, -7.265], [-1.531, 6.208, -7.251], [-4.62, 0.875, -7.251], [-3.065, 3.562, -7.244], [-3.093, -1.768, -7.24], [-6.15, 3.536, -7.239], [-1.533, 0.886, -7.219], [-1.534, 0.888, -5.336], [-3.07, 3.558, -5.351], [-6.152, -1.773, -5.362], [-1.536, 6.21, -5.354], [-3.085, -1.771, -5.349], [-4.617, 0.883, -5.354], [-6.15, 3.544, -5.348], [-6.148, -3.55, -4.724], [-1.534, 4.439, -4.722], [-4.618, -0.888, -4.721], [-6.152, 1.771, -4.722], [-1.538, -0.891, -4.724], [-3.077, 1.776, -4.726], [-4.614, 4.44, -4.726], [-6.152, -3.552, -2.836], [-1.538, 4.44, -2.836], [-4.614, -0.888, -2.836], [-6.152, 1.776, -2.836], [-1.538, -0.888, -2.836], [-3.076, 1.776, -2.836], [-4.614, 4.44, -2.836], [-4.614, -2.664, -2.205], [-6.152, 0.0, -2.205], [-3.076, 0.0, -2.205], [-4.614, 2.664, -2.205], [0.0, 0.0, -2.205], [-1.538, 2.664, -2.205], [-3.076, 5.327, -2.205], [-4.614, -2.664, -0.312], [-6.152, 0.0, -0.312], [-3.076, 0.0, -0.312], [-4.614, 2.664, -0.312], [0.0, 0.0, -0.312], [-1.538, 2.664, -0.312], [-3.076, 5.327, -0.312], [-6.152, -3.552, 0.312], [-1.538, 4.44, 0.312], [-4.614, -0.888, 0.312], [-6.152, 1.776, 0.312], [-1.538, -0.888, 0.312], [-3.076, 1.776, 0.312], [-4.614, 4.44, 0.312], [-6.152, -3.552, 2.199], [-1.538, 4.44, 2.199], [-4.614, -0.888, 2.199], [-6.152, 1.776, 2.199], [-1.538, -0.888, 2.199], [-3.076, 1.776, 2.199], [-4.614, 4.44, 2.199], [-1.538, 0.888, 2.83], [-3.076, 3.552, 2.83], [-6.152, -1.776, 2.83], [-1.538, 6.215, 2.83], [-3.076, -1.776, 2.83], [-4.614, 0.888, 2.83], [-6.152, 3.552, 2.83], [-1.546, 0.892, 4.724], [-3.067, 3.559, 4.724], [-6.149, -1.785, 4.724], [-1.528, 6.213, 4.736], [-3.075, -1.775, 4.726], [-4.615, 0.898, 4.736], [-6.158, 3.546, 4.736], [-6.165, -3.561, 5.352], [-1.521, 4.433, 5.352], [-4.62, -0.883, 5.332], [-6.151, 1.776, 5.378], [-1.531, -0.883, 5.333], [-3.077, 1.795, 5.352], [-4.613, 4.432, 5.333], [-4.624, -0.882, 7.214], [-4.612, 4.428, 7.215], [-1.528, -0.879, 7.215], [-6.177, -3.57, 7.255], [-3.079, 1.812, 7.254], [-1.506, 4.429, 7.256], [-6.15, 1.779, 7.312], [-3.061, 5.325, 7.789], [-3.08, 0.019, 7.788], [-4.624, -2.674, 7.791], [-6.136, -0.005, 7.923], [-1.55, 7.985, 7.923], [-1.537, 2.666, 7.928], [-4.612, 2.682, 7.927], [-3.096, 0.038, 9.627], [-3.042, 5.328, 9.629], [-4.63, -2.696, 9.63], [-1.539, 2.668, 9.881], [-1.569, 7.974, 9.875], [-6.122, -0.018, 9.879], [-4.614, 2.697, 9.883], [-1.671, -0.942, 10.283], [-4.496, -0.974, 10.288], [-4.596, 4.578, 10.3], [-1.589, 4.49, 10.465], [-6.086, -3.527, 10.468], [-3.088, 1.711, 10.476], [-6.153, 1.774, 10.533], [-5.753, -0.402, 12.409], [-0.541, -0.109, 12.402], [-4.471, 3.202, 12.422], [-1.548, 2.651, 12.453], [-3.064, -1.765, 12.54], [-3.47, 0.887, 13.632], [-5.127, -3.431, 13.631], [-2.095, 5.274, 13.628], [-4.258, 4.652, 14.374], [-3.02, 3.237, 14.374], [-4.547, -1.141, 14.415], [-1.132, 1.134, 14.42], [-5.73, 0.253, 14.573], [-7.609, 2.398, 14.568], [-2.12, -0.962, 15.092], [-5.227, 2.584, 15.087], [-6.752, -1.827, 15.094], [-7.216, 0.855, 16.429], [-4.134, -2.693, 16.421], [-2.598, 1.747, 16.421], [-6.177, -4.438, 16.578], [-4.62, -0.023, 16.583], [-3.108, 4.413, 16.52], [-2.034, -0.875, 17.865], [-6.648, -1.759, 17.872], [-5.116, 2.678, 17.853], [-1.46, 1.467, 18.568], [-6.073, 0.571, 18.564], [-4.529, 5.004, 18.555], [-7.335, 2.029, 18.56], [-4.253, -1.532, 18.567], [-2.72, 2.922, 18.562], [-5.203, -3.615, 19.268], [-3.668, 0.82, 19.247], [-2.129, 5.263, 19.264], [-1.055, -0.022, 20.647], [-5.669, -0.912, 20.663], [-4.125, 3.525, 20.659], [-1.554, 2.652, 20.665], [-6.169, 1.781, 20.625], [-3.083, -1.797, 20.641]]}, "structure_relaxed_in_r2scan": {"lattice_angstrom": [[-1.538, 7.991, 0.0], [-6.152, -5.327, 0.0], [0.636, 2.657, 38.834]], "species": ["Ta", "Ta", "Ta", "B", "B", "B", "B", "B", "B", "Ta", "Ta", "Ta", "Si", "Ta", "Ta", "Ta", "Ta", "Ta", "Si", "Si", "Si", "Si", "Si", "Si", "Si", "C", "C", "C", "C", "C", "C", "C", "Si", "Si", "Si", "Si", "Si", "Si", "Si", "C", "C", "C", "C", "C", "C", "C", "Si", "Si", "Si", "Si", "Si", "Si", "Si", "C", "C", "C", "C", "C", "C", "C", "Si", "Si", "Si", "Si", "Si", "Si", "Si", "C", "C", "C", "C", "C", "C", "C", "Si", "Si", "Si", "Si", "Si", "Si", "Si", "C", "C", "C", "C", "C", "C", "C", "Si", "Si", "Si", "Si", "Si", "Si", "Si", "C", "C", "C", "C", "C", "C", "C", "Si", "Si", "Si", "Si", "Si", "Si", "Si", "C", "C", "C", "C", "C", "C", "C", "Si", "Si", "Si", "Si", "Si", "Si", "Si", "C", "C", "C", "C", "C", "C", "C", "Si", "Si", "Si", "Si", "Si", "Si", "Si", "C", "C", "C", "C", "C", "C", "C", "Si", "Si", "Si", "Si", "Si", "Si", "Si", "Ta", "Ta", "Ta", "Ta", "Ta", "Ta", "Ta", "Ta", "B", "B", "B", "B", "B", "B", "Ta", "Ta", "Ta", "Ta", "Ta", "Ta", "Ta", "Ta", "Ta", "Ta", "Ta", "Ta", "B", "B", "B", "B", "B", "B", "Ta", "Ta", "Ta", "Ta", "Ta", "Ta", "Ta", "Ta", "Ta"], "cartesian_positions_angstrom": [[-4.263, -1.801, -16.894], [-7.375, 1.745, -16.837], [-2.77, 2.61, -16.83], [-6.721, -2.052, -16.258], [-4.884, -4.163, -16.215], [-1.838, 4.783, -16.201], [-3.39, 0.284, -16.135], [-2.057, -1.203, -16.157], [-5.138, 2.331, -16.136], [-4.188, 4.47, -15.427], [-5.746, 0.008, -15.361], [-1.165, 0.921, -15.374], [-5.375, -2.71, -14.635], [-2.191, 6.288, -14.226], [-3.693, 1.685, -14.157], [-1.656, 3.624, -14.166], [-3.361, -1.126, -14.135], [-6.264, 2.776, -14.056], [-6.149, 0.27, -12.64], [-4.292, -2.998, -12.338], [-3.356, 5.152, -12.281], [-4.481, 3.017, -12.157], [-0.278, 0.186, -12.17], [-1.547, 2.233, -12.144], [-2.747, 0.211, -12.138], [-6.135, 0.027, -10.606], [-4.616, -2.695, -10.44], [-3.099, 5.34, -10.389], [-4.592, 2.683, -10.32], [-3.056, 0.011, -10.318], [-1.553, 2.642, -10.317], [-1.546, 7.981, -10.326], [-4.627, -0.891, -9.873], [-1.527, 4.458, -9.861], [-6.143, 1.768, -9.816], [-6.143, -3.559, -9.737], [-1.53, -0.9, -9.717], [-4.618, 4.45, -9.713], [-3.078, 1.779, -9.687], [-4.632, -0.887, -7.93], [-1.527, 4.452, -7.926], [-6.149, 1.761, -7.9], [-6.144, -3.552, -7.857], [-4.617, 4.447, -7.847], [-1.543, -0.896, -7.843], [-3.08, 1.778, -7.826], [-6.154, -1.769, -7.262], [-1.532, 6.21, -7.249], [-4.624, 0.88, -7.248], [-3.065, 3.564, -7.244], [-3.095, -1.768, -7.244], [-6.15, 3.54, -7.24], [-1.535, 0.886, -7.228], [-1.538, 0.886, -5.341], [-3.07, 3.56, -5.347], [-6.148, -1.773, -5.356], [-1.538, 6.21, -5.349], [-3.086, -1.77, -5.348], [-4.618, 0.884, -5.348], [-6.153, 3.546, -5.345], [-6.154, -3.552, -4.727], [-1.533, 4.438, -4.725], [-4.616, -0.885, -4.723], [-6.154, 1.772, -4.725], [-1.54, -0.89, -4.727], [-3.076, 1.777, -4.729], [-4.615, 4.441, -4.73], [-6.152, -3.552, -2.836], [-1.538, 4.44, -2.836], [-4.614, -0.888, -2.836], [-6.152, 1.776, -2.836], [-1.538, -0.888, -2.836], [-3.076, 1.776, -2.836], [-4.614, 4.44, -2.836], [-4.614, -2.664, -2.205], [-6.152, 0.0, -2.205], [-3.076, 0.0, -2.205], [-4.614, 2.664, -2.205], [0.0, 0.0, -2.205], [-1.538, 2.664, -2.205], [-3.076, 5.327, -2.205], [-4.614, -2.664, -0.312], [-6.152, 0.0, -0.312], [-3.076, 0.0, -0.312], [-4.614, 2.664, -0.312], [0.0, 0.0, -0.312], [-1.538, 2.664, -0.312], [-3.076, 5.327, -0.312], [-6.152, -3.552, 0.312], [-1.538, 4.44, 0.312], [-4.614, -0.888, 0.312], [-6.152, 1.776, 0.312], [-1.538, -0.888, 0.312], [-3.076, 1.776, 0.312], [-4.614, 4.44, 0.312], [-6.152, -3.552, 2.199], [-1.538, 4.44, 2.199], [-4.614, -0.888, 2.199], [-6.152, 1.776, 2.199], [-1.538, -0.888, 2.199], [-3.076, 1.776, 2.199], [-4.614, 4.44, 2.199], [-1.538, 0.888, 2.83], [-3.076, 3.552, 2.83], [-6.152, -1.776, 2.83], [-1.538, 6.215, 2.83], [-3.076, -1.776, 2.83], [-4.614, 0.888, 2.83], [-6.152, 3.552, 2.83], [-1.552, 0.891, 4.718], [-3.067, 3.561, 4.719], [-6.149, -1.79, 4.719], [-1.526, 6.213, 4.735], [-3.076, -1.775, 4.726], [-4.618, 0.899, 4.736], [-6.16, 3.542, 4.735], [-6.17, -3.567, 5.352], [-1.517, 4.431, 5.352], [-4.624, -0.883, 5.334], [-6.152, 1.776, 5.391], [-1.529, -0.884, 5.334], [-3.079, 1.798, 5.354], [-4.614, 4.43, 5.333], [-4.629, -0.881, 7.209], [-4.612, 4.427, 7.207], [-1.531, -0.884, 7.209], [-6.179, -3.574, 7.248], [-3.082, 1.81, 7.251], [-1.504, 4.424, 7.249], [-6.151, 1.78, 7.329], [-3.058, 5.318, 7.787], [-3.082, 0.016, 7.786], [-4.626, -2.677, 7.783], [-6.138, -0.007, 7.939], [-1.558, 7.982, 7.937], [-1.538, 2.661, 7.93], [-4.611, 2.685, 7.944], [-3.096, 0.042, 9.612], [-3.031, 5.319, 9.613], [-4.637, -2.706, 9.606], [-1.535, 2.662, 9.88], [-1.578, 7.966, 9.907], [-6.109, -0.026, 9.907], [-4.614, 2.707, 9.91], [-1.698, -0.969, 10.297], [-4.464, -0.997, 10.3], [-4.599, 4.622, 10.322], [-1.6, 4.488, 10.49], [-6.066, -3.522, 10.492], [-3.086, 1.692, 10.502], [-6.152, 1.776, 10.588], [-5.762, -0.461, 12.401], [-0.626, -0.08, 12.407], [-4.423, 3.25, 12.424], [-1.542, 2.662, 12.42], [-3.085, -1.725, 12.534], [-3.521, 0.899, 13.651], [-5.119, -3.448, 13.646], [-2.056, 5.351, 13.629], [-4.269, 4.689, 14.359], [-2.992, 3.246, 14.367], [-4.547, -1.157, 14.416], [-1.192, 1.179, 14.402], [-5.781, 0.295, 14.534], [-7.6, 2.379, 14.53], [-2.13, -0.944, 15.08], [-5.199, 2.613, 15.1], [-6.752, -1.805, 15.077], [-7.217, 0.886, 16.474], [-4.13, -2.675, 16.45], [-2.598, 1.778, 16.458], [-6.186, -4.426, 16.516], [-4.641, -0.009, 16.514], [-3.1, 4.433, 16.465], [-2.097, -0.904, 17.844], [-6.713, -1.793, 17.86], [-5.187, 2.639, 17.837], [-1.279, 1.27, 18.552], [-5.893, 0.38, 18.553], [-4.342, 4.803, 18.538], [-7.526, 2.268, 18.544], [-4.438, -1.305, 18.547], [-2.919, 3.161, 18.544], [-5.146, -3.549, 19.23], [-3.613, 0.888, 19.216], [-2.069, 5.339, 19.228], [-1.059, -0.006, 20.639], [-5.671, -0.898, 20.645], [-4.126, 3.541, 20.653], [-1.571, 2.656, 20.6], [-6.191, 1.782, 20.554], [-3.106, -1.798, 20.566]]}}], "notes_on_the_results": {"notes": ["the search could add or remove atoms at the chemical potentials given, as if from a reservoir, and the interface energy includes what that gained; had the two crystals been their only source, with pure elements left over, the same cells would give 3.17 J/m², or less if those elements reacted in turn"]}, "run_times": ["structure search with the learned potential PET-MAD, 2 runs (192 to 249 atoms): 1,083 to 1,392 s each on 16 vCPUs (AMD EPYC).", "r²SCAN relaxation in our DFT code (192 atoms): 229 s on 16 vCPUs (AMD EPYC).", "r²SCAN single point in our DFT code (192 atoms): 921 s on 16 vCPUs (AMD EPYC)."]}